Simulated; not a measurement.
{"formula": "Cd2GeCl6", "space_group": "P-31m", "property": "Bader charges", "method": {"name": "r²SCAN+rVV10, with Bader's analysis of the density", "program": "our DFT code", "known_error": "In our tests on over 100 crystals, our DFT code's and VASP's mean charges of an element differed by 0.01 e in the median, and by about 0.3 e at most, in perchlorates, where our DFT code's match a calculation with all the electrons."}, "notes": ["A Bader charge is not an oxidation state: in a salt it's usually smaller, and in an alloy it also counts how the atoms share the space.", "Our own script averages the atoms' charges, and gives any maximum of the density on a bond between two like atoms of a non-metal or metalloid to those atoms.", "The remaining notes are on the crystal's structure and ground state.", "The gap of a halide in r²SCAN+rVV10 is typically 25 to 35% too narrow, by our tests."], "structure": {"cell": {"a": 6.668, "c": 5.838}, "sites": [["Cd", "2c", "1/3", "2/3", 0], ["Ge", "1a", 0, 0, 0], ["Cl", "6k", 0.338, 0, 0.248]], "relaxed_in": "r²SCAN+rVV10", "starting_structure": "a calculated one from the Alexandria database"}, "values": {"mean_charges_e": {"Cd": 1.21, "Ge": 1.17, "Cl": -0.6}, "mean_basin_volumes_Å3": {"Cd": 15.8, "Ge": 16.4, "Cl": 29.3}}, "ground_state": {"method": "r²SCAN+rVV10", "program": "our DFT code", "energy_above_hull_meV_per_atom": 36, "magnetic_order": "none"}, "run_times": {"this_property": ["Our DFT code, r²SCAN+rVV10 single point with Bader charges (9 atoms, 252 k-points): 16 s on 4 vCPUs (Intel Xeon)."]}}